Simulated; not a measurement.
{"title": "I₂ breaking the Si–Si back bond of (*Si)₃SiI, on Si(111), with one H on each top Si atom", "sort": "cleavage of a back bond", "process": "chemical etching, by neutral molecules or atoms in a vacuum, with no ions, light or solvent", "equation": "(*Si)₃SiI + I₂(g) → (*Si)₂SiI₂ + *SiI", "notation": "A star marks an atom that is bound to the rest of the solid, a dot a dangling bond, and (g) one molecule or atom in the gas.", "surface": "Si(111), with one H on each top Si atom. On the reacting Si atom, I took the place of H.", "molecules": ["I₂, iodine"], "series": [{"series": "A molecule breaks one of a surface atom's bonds (the proton's relay: none; the surface: Si(111), with one H on each top Si atom; the site: 1; the bond: to *Si (a back bond); the atom's end groups: I; the atom's bonds to the solid: 3)", "what_changes": "the etchant", "here": "I₂"}, {"series": "A molecule breaks one of a surface atom's bonds (the etchant: I₂; the proton's relay: none; the atom's end groups: I; the atom's bonds to the solid: 3; the kind of bond: one to the solid)", "what_changes": "the surface and its site, and where an atom has unlike bonds the one that breaks", "here": "Si(111), with one H on each top Si atom; site 1; (*Si)₃SiI; bond to *Si (a back bond)"}, {"series": "A molecule breaks one of a surface atom's bonds (the etchant: I₂; the proton's relay: none; the surface: Si(111), with one H on each top Si atom; the site: 1; the atom's end groups at first: I; the kind of bond: one to the solid; the earlier steps' gas: HI)", "what_changes": "the number of earlier steps on that atom", "here": "0, (*Si)₃SiI, bond to *Si (a back bond)"}, {"series": "A molecule breaks one of a surface atom's bonds (the etchant: X₂; the proton's relay: none; the surface: Si(111), with one H on each top Si atom; the site: 1; the bond: to *Si (a back bond); the atom's end groups: X; the atom's bonds to the solid: 3)", "what_changes": "the halogen X", "here": "I"}], "method": {"slab": "The slab was cut from the bulk crystal, with 3 bilayers and an H-capped back. The lowest bilayer and its H are held. For this record DFT relaxed all but the 27 held atoms of the slab's 72 (Si₅₄H₁₇I), in a periodic cell of 11.53 by 11.53 Å at 120° (1.15 nm²) that is 27.5 Å high. The cell's sides and the held atoms' places were set beforehand, with our DFT code, another plane-wave PAW code.", "dft": "Plane-wave PAW DFT in VASP 6.6.1, with a cutoff of 500 eV, a 2×2 mesh of k-points shifted from Γ by 0.5 and 0.5 of a step, Gaussian smearing of 0.01 eV and a dipole correction. Each gas is one molecule in a box, at the same cutoff. The PAW datasets are VASP's H_GW, I and Si, whose projectors are applied in real space on slabs. Structures were converged on r²SCAN+rVV10's own forces, to 0.03 eV/Å unless a doubt says otherwise, by our optimiser, in which a learned potential only chooses the next point. Each energy is then a single point from a fresh start, with its total moment held at a whole number. Where a closed shell on a slab had orbitals that polarise easily, or a narrow gap, a start with opposed moments was tried too, and a triplet if that won, if the gap was narrow or, in r²SCAN+rVV10, if one atom had filled and empty levels close together. A molecule with a small gap was tried at other total moments. Other methods began from r²SCAN+rVV10's moments, and on a slab kept an open shell's total. The lowest state is given, and that search can miss a lower one. The values in HSE06-D3(BJ), rev-vdW-DF2 and RPBE are such single points on r²SCAN+rVV10's structures, and not those methods' own minima or saddles. RPBE has no dispersion term, so can put a state that dispersion binds, as it does a large adsorbed molecule, far too high. Short launches in RPBE start each run, seed its spins, and print the charges of r²SCAN+rVV10's orbitals, which they then hold still. Their energies and forces, of which VASP can warn, aren't used. HSE06's exact exchange is on VASP's coarser grid (PRECFOCK = Fast), which by an estimate puts about 1% of such cases off by 0.02 to 0.05 eV, or over 10% of a small value.", "search": "Paths were searched with the potential PET-MAD (PET-MAD-S 1.6, learned from r²SCAN without spin), with D3(BJ) added. From 3 choices of reacting atoms it relaxed 127 poses with the bonds half made, tried to climb from 8 of them to saddles, and drove the bonds from 26 other starts, and found 4 paths, repeats included. One of the lowest paths was then tried in DFT. A path, or another reaction altogether, may exist. Beside those counts, a second search from 25 new starts, with another learned potential, offered DFT no further path. Paths that begin after some other reaction were refused. That was so for 9 of the first search's tries, so another reaction may come first. Products with no other broken bond were also sought from every side of the bond. A further try sought open lines along which to lead the etchant to the bond, but none looked promising in PET-MAD, so DFT followed none.", "zero_point_terms": "They are harmonic, from the vibrations of 12 atoms at and around the reacting bonds, with all the others held. DFT's are from central differences of 0.03 Å, which soften the turning of an X–H, so that a free H₂'s or HF's reads up to about 200i cm⁻¹. "}, "known_errors": ["Where 17 saddles from the same search were set against experiments, mostly for small molecules on silicon and metals, r²SCAN+rVV10's energy from the gas was off by 0.38 eV on average (70% of their mean size), and too low in 16. Against seven measured activation energies of eliminations from silanes, halodisilanes and germanes in the gas, r²SCAN+rVV10 with zero-point terms was off by 0.18 eV on average (8%), and missed our mark on the changes between like reactions (0.28 eV off, or about 100% of their mean size). On those molecules ωB97M-V (7%) and CCSD(T) (5%) met our marks. The highest step of one atom's removal didn't predict the measured activation energies of eight whole etches of Si and SiO₂, and missed our mark. Three of those, all by halogens or their atoms, had a stage for which no path to a stable product was found, and the other five were off by 0.8 eV on average (about 80%). These checks, and any counts of repeated searches, are from calculations in our DFT code, another code. The quickest 26 of 28 steps that were searched afresh in both codes had the same sort of outcome, though in one a search found only a part of the path. Their r²SCAN+rVV10 barriers and other energies differed by a mean 0.018 eV (under 2%), and by at most 0.05 eV but for two reaction energies (0.13 and 0.28 eV), whose searches probably found different products. The other 2 weren't compared.", "In a random 44 steps with a whole barrier, a harder search from another seed moved that by a mean 0.04 eV (3%), and lowered no highest saddle by over 0.05 eV, but in two it found only a barrier 0.3 or 0.5 eV (5 or 48%) higher. Of eight with a partial or stray path, it lowered one by 1.05 eV (75% of those barriers' mean). Of 11 with no barrier, it gave a saddle in one. ", "Energies are electronic ones, extrapolated to no smearing, with no zero-point, thermal or entropy terms and no spin–orbit coupling. They hold for this slab and coverage, and the slab's size wasn't varied for this case."], "doubts": ["In this step both of the molecule's halves form new bonds. A step in which one atom is taken and the rest escapes as a radical wasn't searched, and may be easier.", "Some of these results are doubtful; see the notes after them."], "reacting_bonds": {"mechanism_searched": "The reacting Si atom gains I, and the Si atom from which it parts gains I.", "where_the_product's_search_began": "directly", "bonds_to_form": ["Si46–I73", "Si45–I74"], "bonds_to_break": ["I73–I74", "Si46–Si45"]}, "outcome": "No path for this step was found, so the barrier is unknown. The search ended thus: “The etchant had already reacted where the path began.” The product is the lowest that a separate search with the potential found, relaxed by DFT.", "values": [{"quantity": "barrier", "definition": "No path was found.", "eV": null}, {"quantity": "adsorption energy", "definition": "The energy of the adsorbed complex less that of the reactants apart. It's negative where the gas binds, before it reacts. Only places near the reacting sites were searched.", "eV": {"r²SCAN+rVV10": -0.36, "HSE06-D3(BJ)": -0.49, "rev-vdW-DF2": -0.42, "RPBE": 0.0}, "agreement": "The slab's 3 methods with dispersion agree on the sign, and span 0.13 eV, or 36% of r²SCAN+rVV10's value.", "zero_point_term_to_add_eV": {"r²SCAN+rVV10": 0.01}}, {"quantity": "reaction energy, with further reactions", "definition": "The energy of the surface after the step less that of the reactants apart. It's negative where the step releases energy. It isn't that of the equation as written, since other bonds have changed too (in the surface after the step, Si30–Si45 parted).", "eV": {"r²SCAN+rVV10": 2.11, "HSE06-D3(BJ)": 1.88, "rev-vdW-DF2": 1.84, "RPBE": 2.78}, "agreement": "The slab's 3 methods with dispersion agree on the sign, and span 0.27 eV, or 13% of r²SCAN+rVV10's value. RPBE, without dispersion, has the same sign as r²SCAN+rVV10.", "zero_point_term_to_add_eV": {"r²SCAN+rVV10": 0.0}}], "states": {"about": "All of these are r²SCAN+rVV10's, unless a key names another method. An atom's number is its place in the cell, and a bonded neighbour is any atom within about 1.3 times the sum of the covalent radii, which at a saddle can be a mere contact. Energies count from the surface before the step, with any arriving gas far away. Stiff vibrations are the harmonic ones above 1300 cm⁻¹, of the atoms around the reacting bonds alone. A slab's gap and edges are those of the whole thin slab at its k-points, surface states and underside included, so they aren't the material's own. Those points omit Γ, so they can overstate even the slab's gap, and serve only to compare states. Where a molecule has no bound empty level, its LUMO is a state of its box. The dipole is the whole cell's, and is positive where its positive end is on top. Bader's charges are left out where their basins were doubtful, and on a slab with covalent bonds between like atoms, where their signs can mislead. Hirshfeld's are on another scale, and are usually several times smaller. ", "in_order": [{"state": "the surface before the step", "is": "a minimum", "lengths_Å": {"Si46–Si45": 2.34}, "stiff_vibrations_per_cm": [2151, 2154], "bonded_neighbours_Å": {"Si45": "Si46 2.34, Si54 2.35, Si48 2.35, Si30 2.35", "Si46": "Si45 2.34, Si43 2.34, Si37 2.34, I72 2.48"}, "hirshfeld_charges_e": {"Si45": -0.01, "Si46": 0.05}, "gap_eV": {"r²SCAN+rVV10": 1.43, "HSE06-D3(BJ)": 1.85}, "band_edges_from_the_vacuum_eV": {"r²SCAN+rVV10": {"highest_filled": -5.22, "lowest_empty": -3.8}, "HSE06-D3(BJ)": {"highest_filled": -5.48, "lowest_empty": -3.63}}, "dipole_e_Å": -0.11}, {"state": "the arriving gas", "is": "a molecule of I₂", "lengths_Å": {"I73–I74": 2.67}, "bonded_neighbours_Å": {"I73": "I74 2.67", "I74": "I73 2.67"}, "hirshfeld_charges_e": {"I73": 0.0, "I74": 0.0}, "homo_lumo_gap_eV": {"r²SCAN+rVV10": 2.16, "HSE06-D3(BJ)": 2.98}}, {"state": "the adsorbed complex", "is": "a minimum off the path, the lowest that was found with the gas whole, which may lie at another site", "energy_eV": -0.36, "lengths_Å": {"I73–I74": 2.72, "I73–I72": 3.38, "I73–H64": 3.13}, "stiff_vibrations_per_cm": [2153, 2156], "bonded_neighbours_Å": {"H64": "Si47 1.49", "I72": "Si46 2.52", "I73": "I74 2.72", "I74": "I73 2.72"}, "hirshfeld_charges_e": {"H64": -0.08, "I72": 0.03, "I73": 0.01, "I74": -0.05}, "gap_eV": {"r²SCAN+rVV10": 1.42, "HSE06-D3(BJ)": 1.85}, "dipole_e_Å": -0.35}, {"state": "the surface after the step", "is": "a minimum", "energy_eV": 2.11, "lengths_Å": {"Si46–I73": 2.58, "Si45–I74": 2.54, "I73–I74": 3.56, "Si46–Si45": 4.06}, "stiff_vibrations_per_cm": [2115, 2117], "bonded_neighbours_Å": {"Si45": "Si48 2.33, Si54 2.33, I73 2.52, I74 2.54", "Si46": "Si43 2.35, Si37 2.35, I72 2.57, I73 2.58", "I73": "Si45 2.52, Si46 2.58", "I74": "Si45 2.54"}, "hirshfeld_charges_e": {"Si45": 0.1, "Si46": 0.12, "I73": 0.16, "I74": -0.04}, "gap_eV": {"r²SCAN+rVV10": 1.3, "HSE06-D3(BJ)": 1.71}, "band_edges_from_the_vacuum_eV": {"r²SCAN+rVV10": {"highest_filled": -4.85, "lowest_empty": -3.56}, "HSE06-D3(BJ)": {"highest_filled": -5.09, "lowest_empty": -3.38}}, "dipole_e_Å": 0.18, "other_bonds_since_the_reactants": "Si45–I73 formed, and Si30–Si45 parted"}]}, "structures": {"about": "Positions in Å of the reacting groups and the atoms that hold them, with the vacuum along +z. The minima and saddles are r²SCAN+rVV10's. The slab is periodic in its plane, so two bonded atoms may be printed a cell apart.", "the surface before the step": "Si30 3.85 2.22 11.41; Si37 5.78 5.55 13.76; Si43 1.91 5.55 13.76; Si45 3.85 2.20 13.76; Si46 3.84 4.44 14.47; Si48 5.77 1.10 14.53; Si54 1.92 1.11 14.53; I72 3.84 4.44 16.95", "the surface after the step": "Si30 3.84 2.21 11.75; Si37 5.81 5.60 13.81; Si43 1.88 5.60 13.81; Si45 3.85 1.25 15.52; Si46 3.84 5.29 15.06; Si48 6.00 0.89 14.71; Si54 1.69 0.90 14.71; I72 3.84 6.75 17.17; I73 3.85 3.41 16.83; I74 3.85 -0.04 17.70"}, "notes_on_the_results": {"doubts": ["By the surface after the step, Si30–Si45 parted too. The equation doesn't show that, and the energies include it.", "In the surface after the step I73 bridges Si45 and Si46, which the equation doesn't show."]}, "run_times": ["r²SCAN+rVV10 relaxation in VASP, with the learned potential PET-MAD choosing the steps (72 atoms): 437 s on 16 vCPUs (AMD EPYC).", "r²SCAN+rVV10 single point in VASP, after a rough start in RPBE, 14 runs (72 to 74 atoms): 224 to 2,090 s each on 32 vCPUs (AMD EPYC, Intel Xeon).", "search for the step's paths with the learned potential PET-MAD and D3(BJ), 2 runs (74 atoms): 1,483 to 4,643 s each on 16 vCPUs (AMD EPYC).", "starts for a second search with the learned potential PET-MAD and D3(BJ), 2 runs (74 atoms): 117 to 170 s each on 8 vCPUs (AMD EPYC).", "searches for saddles and their ends with a learned potential, and not DFT, 2 runs (74 atoms): 77 to 131 s each on one shared H100.", "r²SCAN+rVV10 relaxation in VASP, with the learned potential PET-MAD choosing the steps, 8 runs (72 to 74 atoms): 224 to 970 s each on 32 vCPUs (AMD EPYC, Intel Xeon).", "r²SCAN+rVV10 relaxation of a molecule in VASP, with the learned potential PET-MAD choosing the steps (2 atoms): 155 s on 8 vCPUs (AMD EPYC).", "r²SCAN+rVV10 single point of a molecule in VASP, after a rough start in RPBE (2 atoms): 278 s on 8 vCPUs (AMD EPYC).", "r²SCAN+rVV10 search for saddles and their ends in VASP, with the learned potential PET-MAD choosing the steps, 2 runs (74 atoms): 4,775 to 39,521 s each on 32 vCPUs (AMD EPYC, Intel Xeon).", "search for the lowest product with the learned potential PET-MAD and D3(BJ) (74 atoms): 131 s on 16 vCPUs (Intel Xeon).", "rev-vdW-DF2 single point of a molecule in VASP, after a rough start in RPBE (2 atoms): 282 s on 8 vCPUs (AMD EPYC).", "RPBE single point of a molecule in VASP, after a rough start in RPBE (2 atoms): 59 s on 8 vCPUs (Intel Xeon).", "HSE06-D3(BJ) single point of a molecule in VASP, after a rough start in RPBE (2 atoms): 81 s on 8 vCPUs (Intel Xeon).", "rev-vdW-DF2 single point in VASP, after a rough start in RPBE, 7 runs (72 to 74 atoms): 190 to 1,072 s each on 16 vCPUs (AMD EPYC, Intel Xeon).", "RPBE single point in VASP, after a rough start in RPBE, 7 runs (72 to 74 atoms): 143 to 605 s each on 16 vCPUs (AMD EPYC, Intel Xeon).", "HSE06-D3(BJ) single point in VASP, after a rough start in RPBE, 7 runs (72 to 74 atoms): 683 to 5,883 s each on 32 vCPUs (AMD EPYC, Intel Xeon).", "r²SCAN+rVV10 force constants by finite differences in VASP, 8 runs (72 to 74 atoms): 2,339 to 12,020 s each on 32 vCPUs (AMD EPYC, Intel Xeon).", "r²SCAN+rVV10 force constants by finite differences in VASP (2 atoms): 332 s on 8 vCPUs (AMD EPYC).", "single points on a second search's paths with the learned potential PET-MAD and D3(BJ) (74 atoms): 27 s on 4 vCPUs (AMD EPYC).", "search for open lines to the bond with the learned potential PET-MAD and D3(BJ) (74 atoms): 200 s on 16 vCPUs (AMD EPYC).", "search for an intact product with the learned potential PET-MAD and D3(BJ) (74 atoms): 295 s on 16 vCPUs (AMD EPYC)."]}